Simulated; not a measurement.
{"formula": "Sr2InTaO6", "space_group": "C2/m", "property": "point defect", "of": {"defect": "interstitial H"}, "method": {"name": "r²SCAN supercell at one k-point, searched from several starting structures in PBEsol, corrected for its size, and set against HSE06's band edges", "program": "VASP 6.6.1, with our DFT code for the band edges and the permittivity, and pydefect 0.10.1 for the correction", "known_error": "Hydrogen's levels were 0.07 eV from measured ones on average in eight semiconductors, though in wide gaps it came out deep where a shallow state is also seen; formation energies were 0.5 eV off for Schottky and Frenkel pairs, nearly all in halides, and a like calculation of neutral oxygen vacancies was 0.8 eV off."}, "notes": ["Charges from +1 to −3 were calculated, in a supercell of 60 atoms whose images lie 9.9 Å apart. There, at one mean-value k-point, away from Γ, VASP relaxed 18 defect structures with PBEsol, and then, with r²SCAN, the best at each charge that the defect held. A relaxation stops, often at its first step in the second functional, once it is predicted to gain under 4 meV more in the first or 8 meV in the second, and that gain is counted. One that runs out of steps may have up to 50 meV left. The size correction (after Kumagai and Oba) uses a static permittivity of 18 to 32 by axis.", "A charge more negative than −1 would be unusual for this defect, and isn't counted. Its last electrons may be trapped on the host's atoms beside it. Whether a charge more negative than −1 is stable isn't known, since that turns on an energy that this method can't give.", "Only its likeliest places were calculated, so a lower one may have been missed. Only the nearest neighbours are listed, so longer bonds may be left out. In such a compound of Ta, HSE06's gap may be too wide as well as too narrow, and the levels' depths err with it. The edges' error also passes into the formation energies of charged states, and of those with a shallow or localised carrier.", "The remaining notes are on the crystal's structure and ground state.", "In a wide-gap oxide of Ti, V, Nb, Ta, Mo or W, the gap in r²SCAN is typically 0 to 15% below the measured edge of absorption, by our tests."], "caution": "Some of these results are doubtful; see the notes after them.", "values": {"host_band_gap_eV": 5.72, "stable_charges": [1, -1], "further_charges_may_be_stable": true, "transition_levels": [{"charges": "+1/-1", "above_valence_band_eV": 4.17, "below_conduction_band_eV": 1.55}], "formation_energy_with_fermi_level_at_valence_band_top_eV": {"+1": -1.85, "-1": 6.49}, "formation_energy_with_fermi_level_in_mid_gap_eV": 1.01, "growth_for_these_energies": {"favours_the_defect": "most", "chemical_potentials_from_elements_at_0_K_eV": {"H": -0.71}, "in_equilibrium_with": ["H₂ gas at 1000 K and 1 bar"]}}, "structure": {"cell": {"a": 9.923, "b": 5.746, "c": 5.785, "beta": 125.39}, "sites": [["Sr", "4i", 0.2495, 0, 0.7412], ["In", "2a", 0, 0, 0], ["Ta", "2d", 0, 0.5, 0.5], ["O", "4i", 0.261, 0, 0.1848], ["O", "8j", 0.0415, 0.2585, 0.3029]], "relaxed_in": "r²SCAN", "starting_structure": "a calculated one from the Materials Project"}, "ground_state": {"method": "r²SCAN", "program": "our DFT code", "energy_above_hull_meV_per_atom": 0, "magnetic_order": "none"}, "notes_on_the_results": {"notes": ["Aligned by the mean electrostatic potential, HSE06's valence-band top lies 0.75 eV below r²SCAN's, and its conduction-band bottom 0.30 eV above r²SCAN's, whose gap is 4.67 eV with the supercell's settings. These values leave out spin–orbit coupling, which narrows the ground state's gap by 0.02 eV. Unless it is said below, a deep level stays put while those edges move, so its depth changes by that edge's shift.", "The level (+1/−1) takes more than one electron at once (negative U), and there the charge 0 lies 0.75 eV higher with its electron self-trapped (and its self-interaction taken out).", "At a charge of +1, it has 1 O at 1.00 Å. At a charge of −1, it has 1 Ta at 1.87 Å, 2 O at 2.15 Å and 2 Sr at 2.33 to 2.42 Å. At a charge of −3, it has 1 Ta at 1.87 Å, 2 O at 2.16 to 2.20 Å and 2 Sr at 2.32 to 2.35 Å, and one O atom has moved 1.0 Å away from it.", "The following capture's numbers are only for information, and aren't settled, since the energy of one of its two charges isn't. At a charge of −3 the defect can capture a hole from the valence-band top, which frees 4.78 eV. The atoms then move, by 4.9 amu^½ Å in mass-weighted distance, and give 1.27 eV to phonons, so the emission peaks at 3.51 eV. Of that relaxation, 0.33 eV is the correction for the cell's size, mostly for the ions' polarisation beyond it. The motion and its forces are only those within the cell. By the forces that set off that motion, the phonons' mean energy is 55 meV, and so the Huang–Rhys factor is 23. That makes the band 0.63 eV wide at half its height in the cold, and 0.70 eV at 300 K. The two states' parabolas cross 2.4 eV up, which is the classical barrier to capture without light. Any error in HSE06's gap passes into these energies. This capture is at the level (−2/−3), 4.78 eV above the valence-band top and 0.94 eV below the conduction-band bottom. That isn't among the levels above, since the state at a charge of −2 misses being stable by 0.44 eV where it comes nearest. In that state, with one unpaired electron and 37% of the atoms' spin on one In, it has 1 Ta at 1.91 Å, 2 O at 2.14 to 2.21 Å and 2 Sr at 2.30 to 2.37 Å, and one O atom has moved 0.9 Å away from it.", "At a charge of −3 at least one starting structure didn't settle, or rearranged the whole cell, and is left out.", "These numbers aren't settled, and are only for information. With the Fermi level at the valence-band top, the formation energy came out at 12.14 eV at a charge of −2 and 16.92 eV at −3. Counted from the valence-band top, the runs put the level (−1/−3) at 5.22 eV.", "With the Fermi level at the valence-band top, the formation energy is 3.08 eV at a charge of 0. By these runs that charge is never stable.", "H₂ is taken as no richer than at 1000 K and 1 bar, and all else is at 0 K. Steam and hydrogen's other gaseous compounds are counted only as solids at 0 K, so in a crystal that hydrogen reduces easily the true formation energy is higher. With the Fermi level less than 1.85 eV above the valence-band top its energy is below zero, so it would form until it had pushed the Fermi level back.", "Another form of this crystal is 4 meV per atom lower, so this one may be unstable to a distortion that this supercell can't hold."]}, "run_times": {"this_property": ["Our DFT code, r²SCAN single point (10 atoms, 4×4×4 k-mesh): 10 s on 4 vCPUs (AMD EPYC).", "Our DFT code, HSE06 single point with band energies (10 atoms, 48 k-points, bands at 4 k-points): 37 s on 16 vCPUs (AMD EPYC).", "Our DFT code, r²SCAN single point with band energies (10 atoms, 5×5×5 k-mesh, bands at 4 k-points): 11 s on 4 vCPUs (AMD EPYC).", "Our DFT code, r²SCAN DFPT Γ-point phonons, permittivity and Born charges with their ground state (10 atoms, 4×4×4 k-mesh, further k-points of its own for the field's response): 16 s on 16 vCPUs (AMD EPYC).", "pydefect, finite-size charge corrections, 30 runs: 2 to 5 s each on 4 vCPUs (Intel Xeon), summing to 87 s.", "Its runs, timed or not, include those on the perfect crystal, and any on an element, but not those behind its hull of competing phases."]}}